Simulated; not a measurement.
{"formula": "Y0.9Sc0.1VO4", "space_group": "I4_1/a", "property": "random alloy", "of": {"alloy": "Y1-xScxVO4", "x": 0.1}, "method": {"name": "r²SCAN on a special quasirandom cell of 120 atoms, at 0 K and without the entropy of mixing; the gap is HSE06's without spin–orbit coupling, self-consistent on one k-point, plus what a dense mesh adds in the end members, and with degenerate band edges averaged", "program": "The DFT code, and icet 4.0 for the arrangement"}, "notes": ["In our tests two codes' mixing energies differed by up to 1.3 meV per atom, which here would be 0.09 eV in the interaction parameter.", "The cell holds only 2 Sc atoms, so it is a rough stand-in for a random alloy.", "The distances are means over each shared site's 8 nearest atoms.", "The formation energy is relative to hcp Sc (ferromagnetic in r²SCAN, unlike the real metal; the moments lower that metal by about 40 meV per Sc atom), hcp Y (ferromagnetic in r²SCAN, unlike the real metal; the moments lower that metal by about 40 meV per Y atom), bcc V and O₂ molecules."], "caution": "Some of these results are doubtful; see the notes after them.", "values": {"band_gap_eV": 4.3, "band_gap_with_spin_orbit_eV": 4.3, "gap_type": null, "bowing_at_this_x_eV": null, "end_members_gaps_in_this_structure_eV": {"YVO4": 4.4, "ScVO4": 3.98}, "mixing_energy_meV_per_atom": 3.5, "interaction_parameter_eV_per_shared_site": 0.232, "formation_energy_eV_per_atom": -3.251, "density_g_per_cm3": 4.73, "volume_Å3_per_atom": 11.66, "volume_above_vegards_law_percent": 0.0, "mean_nearest_neighbour_distances_Å": {"Y–O": 2.36, "Sc–O": 2.27}}, "structure": {"origin_choice": 2, "cell": {"a": 5.01, "c": 11.149}, "sites": [[{"Y": 0.9, "Sc": 0.1}, "4a", 0, 0.25, 0.125], ["V", "4b", 0, 0.25, 0.625], ["O", "16f", 0.1463, 0.0041, 0.2944]], "relaxed_in": "r²SCAN", "starting_structure": "one between the relaxed YVO4 and ScVO4, both begun in the structure of YVO4, which is a calculated one from the Materials Project"}, "ground_state": {"method": "r²SCAN", "program": "dft", "energy_above_hull_meV_per_atom": 27}, "notes_on_the_results": {"notes": ["The conduction bottom has only 41% of its weight at Γ, unlike an end member's, so the gap counts as neither direct nor indirect. It may be narrower in a larger cell.", "The bowing has no value, since a band edge is unlike the end members'. Taken as they stand, the gaps would give 0.63 eV.", "Among measured and predicted phases the hull is of YVO4 (I4_1/amd) and ScVO4 (I4_1/amd), and lies 24 meV per atom below the end members in this structure, from which the mixing energy is taken.", "The structure is the supercell's average, in YVO4's symmetry, and the atoms lie up to 0.11 Å from its sites. A learned potential took the relaxation's first steps, and DFT finished it."], "on_the_method": {"known_error": "In our tests on 35 oxides of early transition metals to which it gave over 4 eV, HSE06's gap was always wider than the measured one, mostly an edge of absorption, by 1.0 eV on average."}}, "run_times": {"this_property": ["r²SCAN single point, 2 runs (12 atoms): 14 s (75 k-points, spin-polarised) and 16 s (256 k-points) on 4 vCPUs.", "r²SCAN relaxation (12 atoms, 75 k-points, 6 steps): 10 s on 4 vCPUs (AMD EPYC).", "r²SCAN single point with band energies, 2 runs (12 atoms, 75 k-points): 7 s (bands at 3 k-points) and 11 s (bands at 80 k-points) on 4 vCPUs (Intel Xeon 6975P-C).", "The learned potential PET-OMat, first guess at the structure, which DFT may not use (12 atoms): 9 s on 4 vCPUs (AMD EPYC).", "r²SCAN single point, 4 runs (12 atoms): from 4 s (75 k-points, spin-polarised) to 5 s (288 k-points) on 4 vCPUs (AMD EPYC), summing to 17 s.", "r²SCAN relaxation (12 atoms, 75 k-points, 6 steps): 6 s on 4 vCPUs (AMD EPYC).", "r²SCAN relaxation (120 atoms, 2×2×2 k-mesh, 5 steps): 81 s on 16 vCPUs (AMD EPYC).", "r²SCAN single point with band energies, 4 runs (12 atoms): from 3 s (75 k-points, bands at 3 k-points) to 6 s (75 k-points, bands at 80 k-points) on 4 vCPUs (AMD EPYC), summing to 15 s.", "r²SCAN single point with band energies (120 atoms, 1 k-point, bands at 9 k-points): 58 s on 16 vCPUs (AMD EPYC).", "The learned potential PET-MAD, relaxations of the shaken end members, with the choice of their supercell (120 atoms): 67 s on 4 vCPUs (AMD EPYC).", "HSE06 single point with band energies, 4 runs (12 atoms, bands at 3 k-points): from 11 s (32 k-points) to 16 s (10 k-points) on 16 vCPUs (AMD EPYC), summing to 54 s.", "icet and the learned potential PET-MAD, search for a special quasirandom structure, and its relaxation to start DFT from (120 atoms): 44 s on 4 vCPUs (AMD EPYC).", "r²SCAN+SOC single point with band energies, 2 runs (12 atoms, 10 k-points, bands at 3 k-points): 5 s each on 4 vCPUs (AMD EPYC).", "HSE06 single point with unfolded bands (120 atoms, 1 k-point, bands at 3 k-points): 28 min on 16 vCPUs (AMD EPYC).", "Together these used 8.5 vCPU-hours.", "Its runs, timed or not, include those on its pure end members."]}}